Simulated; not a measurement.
{"formula": "Mg4Pd5Bi", "space_group": "P4/mmm", "property": "Bader charges", "method": {"name": "r²SCAN, with Bader's analysis of the density", "program": "our DFT code", "known_error": "In our tests on over 100 crystals, our DFT code's and VASP's mean charges of an element differed by 0.01 e in the median, and by about 0.3 e at most, in perchlorates, where our DFT code's match a calculation with all the electrons."}, "notes": ["Sites are numbered by element in the order of the structure's list, and are given only where an element's atoms differ by 0.05 e or more.", "A Bader charge is not an oxidation state: in a salt it's usually smaller, and in an alloy it also counts how the atoms share the space.", "Our own script averages the atoms' charges, and gives any maximum of the density on a bond between two like atoms of a non-metal or metalloid to those atoms.", "Electrons between the atoms, as in an electride, count as an atom's unless the density has a maximum there.", "The values leave out spin–orbit coupling."], "values": {"mean_charges_e": {"Mg": 1.58, "Pd": -1.32, "Bi": 0.28}, "charges_of_unlike_sites_e": {"Pd1": -1.58, "Pd2": -1.54, "Pd3": -0.97}, "mean_basin_volumes_Å3": {"Mg": 5.6, "Pd": 24.6, "Bi": 22.7}}, "structure": {"cell": {"a": 3.229, "c": 16.12}, "sites": [["Mg", "2g", 0, 0, 0.0943], ["Mg", "2g", 0, 0, 0.2846], ["Pd", "1c", 0.5, 0.5, 0], ["Pd", "2h", 0.5, 0.5, 0.1882], ["Pd", "2h", 0.5, 0.5, 0.3754], ["Bi", "1b", 0, 0, 0.5]], "relaxed_in": "r²SCAN", "starting_structure": "a calculated one from the Alexandria database"}, "ground_state": {"method": "r²SCAN", "program": "our DFT code", "energy_above_hull_meV_per_atom": 35, "magnetic_order": "none"}, "run_times": {"this_property": ["Our DFT code, r²SCAN single point with Bader charges (10 atoms, 512 k-points): 21 s on 4 vCPUs (AMD EPYC)."]}}